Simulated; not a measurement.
{"formula": "Pd3P2Se6S2", "space_group": "P-3m1", "property": "lattice thermal conductivity", "of": {"temperature_K": 300}, "method": {"name": "the phonons' Boltzmann equation with three-phonon, four-phonon and isotope scattering, and wave-like tunnelling between branches, on forces from r²SCAN+rVV10", "program": "The DFT code, phono3py 4.13 and FourPhonon 1.3, with our own scripts for the force constants", "known_error": "In our test of r²SCAN+rVV10 near 300 K on 14 crystals of layers or chains, and none of molecules, it was typically a factor of 1.4 from the measured value, and mostly too high."}, "notes": ["The crystal is taken as perfectly ordered, and any mixing of its elements on one kind of site, as in a solid solution, would usually lower the conductivity, and greatly if their masses differ widely.", "The conductivity is a mean over directions, for the perfect lattice as it is at 0 K, whether or not that survives to this temperature.", "The force constants were fitted to the forces in 88 randomly displaced supercells, with Born charges found by perturbation theory with r²SCAN.", "Across weak bonds the value is the least sure: in three layered crystals, other random supercells moved it by 11 to 24%, and the ratio of the best direction to the worst by up to 37%.", "The strongest bonds set the cubic forces' share, which says little of a loosely held atom.", "The carriers' medians are weighted by the heat that each mode carries, and that of the free path needn't be the product of the other two. These medians follow whichever modes still carry the heat, so more scattering can raise them.", "Branches are counted from the lowest at each wavevector.", "The phonons' mesh has 567 wavevectors, and a listed mode's share of the heat is that of all its equivalent wavevectors together. The modes nearest Γ also stand for the longer waves that the mesh misses, so their shares, and those of the lowest frequencies, depend on the mesh.", "Tunnelling between branches is in the conductivity, and is left out of the shares of the heat and of the medians.", "Wavevectors q are in the reciprocal axes of the conventional cell.", "The remaining notes are on the crystal's structure and ground state.", "The gap in r²SCAN+rVV10 is typically 20 to 30% too narrow, by our tests."], "values": {"conductivity_W_per_m_K": 1.7, "conductivity_by_axis_W_per_m_K": {"a": 1.8, "b": 1.8, "c": 1.4}, "isotopically_pure_conductivity_W_per_m_K": 1.7, "conductivity_in_100_nm_grains_W_per_m_K": 1.1, "conductivity_by_axis_within_one_100_nm_grain_W_per_m_K": {"a": 1.3, "b": 1.3, "c": 0.83}, "frequency_below_which_heat_is_carried_in_100_nm_grains_cm-1": {"50%": 30, "90%": 103}, "percent_of_heat_by_the_lowest_three_branches_in_100_nm_grains": 75, "lattice_thermal_diffusivity_mm2_per_s": 1.1, "isochoric_heat_capacity_MJ_per_m3_K": 1.5, "heat_carriers": {"median_free_path_nm": 38, "median_speed_km_per_s": 1.4, "median_lifetime_ps": 22, "percent_of_heat_capacity_that_carries_half_the_heat": 1.0}, "frequency_below_which_heat_is_carried_cm-1": {"50%": 25, "90%": 84}, "percent_of_heat_by_frequency_cm-1": {"0 to 20": 35, "20 to 40": 46, "40 to 60": 7, "60 to 80": 1, "80 to 100": 3, "100 to 120": 2, "120 to 140": 1, "over 140": 5}, "percent_of_heat_by_branch": {"1": 26, "2": 30, "3": 27, "4": 4, "5": 1, "6": 1, "7 to 39": 11}, "modes_that_carry_the_most_heat": [{"branch": 3, "at": "q = (1/9, 0, 0)", "equivalent_wavevectors": 6, "frequency_cm-1": 15, "speed_km_per_s": 2.5, "lifetime_ps": 61, "percent_of_heat": 5.5}, {"branch": 2, "at": "q = (1/9, 0, 0)", "equivalent_wavevectors": 6, "frequency_cm-1": 10, "speed_km_per_s": 1.7, "lifetime_ps": 93, "percent_of_heat": 4.1}, {"branch": 3, "at": "q = (1/9, 0, 1/7)", "equivalent_wavevectors": 6, "frequency_cm-1": 24, "speed_km_per_s": 2.4, "lifetime_ps": 31, "percent_of_heat": 2.5}, {"branch": 2, "at": "q = (0, 1/9, 1/7)", "equivalent_wavevectors": 6, "frequency_cm-1": 14, "speed_km_per_s": 1.5, "lifetime_ps": 76, "percent_of_heat": 2.5}, {"branch": 3, "at": "q = (0, 0, 1/7)", "equivalent_wavevectors": 2, "frequency_cm-1": 16, "speed_km_per_s": 2.3, "lifetime_ps": 77, "percent_of_heat": 2.4}, {"branch": 1, "at": "q = (1/9, 0, 0)", "equivalent_wavevectors": 6, "frequency_cm-1": 8, "speed_km_per_s": 1.4, "lifetime_ps": 83, "percent_of_heat": 2.2}, {"branch": 1, "at": "q = (0, 1/9, 1/7)", "equivalent_wavevectors": 6, "frequency_cm-1": 11, "speed_km_per_s": 1.3, "lifetime_ps": 91, "percent_of_heat": 2.2}, {"branch": 3, "at": "q = (1/9, 1/9, 1/7)", "equivalent_wavevectors": 12, "frequency_cm-1": 31, "speed_km_per_s": 2.0, "lifetime_ps": 21, "percent_of_heat": 2.1}], "heat_capacity_weighted_anharmonic_linewidth_percent_of_frequency": 1.0, "cubic_forces_at_classical_thermal_displacements_percent_of_harmonic": 17, "four_phonon_percent_of_heat_carrying_phonons_scattering": 10, "tunnelling_percent_of_conductivity": 3}, "structure": {"cell": {"a": 7.149, "c": 7.353}, "sites": [["Pd", "3e", 0.5, 0, 0], ["P", "2d", "1/3", "2/3", 0.35], ["Se", "6i", 0.175, 0.825, 0.1923], ["S", "2d", "1/3", "2/3", 0.6109]], "relaxed_in": "r²SCAN+rVV10", "starting_structure": "a calculated one, made by putting other elements into a structure from the Materials Project or the Crystallography Open Database and relaxing it with the learned potential PET-OMat"}, "ground_state": {"method": "r²SCAN+rVV10", "program": "dft", "energy_above_hull_meV_per_atom": 13, "magnetic_order": "none"}, "notes_on_the_results": {"notes": ["The conductivity would be 20% higher without four-phonon scattering, and 4% lower in the relaxation-time approximation.", "Our own correction for the longest sound waves, which phono3py's mesh samples poorly, gives 13% of the conductivity.", "The grains' walls are taken to scatter every phonon. The conductivity in grains includes 0.06 W/(m K) of tunnelling, which was calculated again with the walls' scattering added to the modes' widths. The values by axis within one grain include tunnelling.", "Tunnelling isn't calculated again for the mean values without four-phonon scattering and with one isotope of each element, but is held at 0.06 W/(m K).", "By the fitted force constants, the lowest optical mode at Γ is 61 cm⁻¹, moving the atoms mostly perpendicular to c, with 61% of its kinetic energy on Se and 39% on Pd; and the lowest mode of the waves that double the cell, at A, is 27 cm⁻¹, moving the atoms mostly perpendicular to c, with 53% of its kinetic energy on Se and 42% on Pd. Under 40 cm⁻¹ the fit can be off by tens of cm⁻¹, and can hide a weak instability. A mode can be low because its atoms are heavy, so these shares needn't show which atom is held most loosely.", "A separate calculation of its harmonic spectrum, by frozen waves, found no imaginary mode at its own wavevectors."]}, "run_times": {"this_property": ["Drawing of randomly displaced supercells: 2 s on 4 vCPUs (AMD EPYC).", "r²SCAN+rVV10 single point, 92 runs: from 11 s (39 atoms, 2×2×2 k-mesh) to 49 s (65 atoms, 12 k-points) on 16 vCPUs, summing to 37 min.", "r²SCAN DFPT permittivity and Born charges with their ground state (13 atoms, 5×5×5 k-mesh, further k-points of its own for the field's response): 43 s on 16 vCPUs (AMD EPYC).", "phono3py and FourPhonon, phonon Boltzmann transport with three-phonon scattering and randomly sampled four-phonon processes, after a fit of force constants to given forces (13 atoms, 567 three-phonon q-points): 4.9 min on 16 vCPUs (AMD EPYC).", "Together these used 11 vCPU-hours."]}}